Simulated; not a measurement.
{"formula": "Mg8AgSn2", "space_group": "C2/m", "property": "electric field gradients and quadrupole couplings", "method": {"name": "r²SCAN", "program": "dft", "known_error": "In our tests on 74 crystals, 83 quadrupole couplings of various elements lay typically 10% from the measured ones, and within 25% four times in five, though small ones can be far off."}, "notes": ["The gradients are for atoms at rest. Vzz is the tensor's principal value of largest size. A coupling is the size of eQVzz/h, for the isotope's tabulated quadrupole moment Q (Stone, IAEA, INDC(NDS)-0833, 2021). A site's number counts its element's sites in the structure's order.", "Spin–orbit coupling is left out, which can move the gradients at and beside Sn. In our tests it moved some heavy elements' by next to nothing, and Bi's in Bi₂Se₃ by over half."], "caution": "Some of these results are doubtful; see the notes after them.", "structure": {"cell": {"a": 16.163, "b": 4.728, "c": 6.971, "beta": 113.05}, "sites": [["Mg", "4i", 0.0903, 0, 0.4298], ["Mg", "4i", 0.1579, 0, 0.9291], ["Mg", "4i", 0.3182, 0, 0.7463], ["Mg", "4i", 0.4768, 0, 0.2007], ["Ag", "2a", 0, 0, 0], ["Sn", "4i", 0.3191, 0, 0.323]], "relaxed_in": "r²SCAN", "starting_structure": "a calculated one from the Alexandria database"}, "values": {"sites": {"Mg1": {"Vzz_1e21_V_per_m2": 1.59, "asymmetry": 0.59, "Vzz_axis": "at 80° to its shortest bond (to Ag)", "isotope": "25Mg", "quadrupole_coupling_size_MHz": 7.65, "highest_NQR_line_MHz": 2.17}, "Mg2": {"Vzz_1e21_V_per_m2": -0.61, "asymmetry": 0.22, "Vzz_axis": "towards a neighbouring Ag", "isotope": "25Mg", "quadrupole_coupling_size_MHz": 2.95, "highest_NQR_line_MHz": 0.876}, "Mg3": {"Vzz_1e21_V_per_m2": -0.31, "asymmetry": 0.74, "Vzz_axis": "towards a neighbouring Sn", "isotope": "25Mg", "quadrupole_coupling_size_MHz": 1.47, "highest_NQR_line_MHz": 0.407}, "Mg4": {"Vzz_1e21_V_per_m2": 1.17, "asymmetry": 0.73, "Vzz_axis": "at 72° to its shortest bond (to Ag)", "isotope": "25Mg", "quadrupole_coupling_size_MHz": 5.65, "highest_NQR_line_MHz": 1.56}, "Ag": {"Vzz_1e21_V_per_m2": -2.13, "asymmetry": 0.06}, "Sn": {"Vzz_1e21_V_per_m2": 2.28, "asymmetry": 0.47}}}, "ground_state": {"method": "r²SCAN", "program": "dft", "energy_above_hull_meV_per_atom": 93, "magnetic_order": "none"}, "notes_on_the_results": {"notes": ["At Mg3, a coarser mesh of k-points changes the gradient by 6%.", "At Ag and Sn, a coarser mesh of k-points may change the gradient by up to a quarter, or by 0.04 × 10²¹ V/m² where it is small."]}, "run_times": {"this_property": ["r²SCAN single point with electric field gradients, 2 runs (11 atoms): 13 s (384 k-points) and 21 s (972 k-points) on 16 vCPUs (AMD EPYC)."]}}